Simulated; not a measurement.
{"formula": "Zn4P6N12Se", "space_group": "I-43m", "property": "lattice thermal conductivity", "of": {"temperature_K": 600}, "method": {"name": "the phonons' Boltzmann equation with three-phonon, four-phonon and isotope scattering, and wave-like tunnelling between branches, on forces from r²SCAN", "program": "The DFT code, phono3py 4.13 and FourPhonon 1.3, with our own scripts for the force constants and the isotopes' scattering", "known_error": "In our test of r²SCAN near 300 K on 44 crystals that are bonded in three dimensions, it lay typically 13% above single crystals' measured values and 50% above polycrystals', and one in ten was off by a factor of 2. Our tests used an earlier version of our scripts."}, "notes": ["The crystal is taken as perfectly ordered, and any mixing of its elements on one kind of site, as in a solid solution, would usually lower the conductivity, and greatly if their masses differ widely.", "The conductivity is a mean over directions, for the perfect lattice as it is at 0 K, whether or not that survives to this temperature.", "The force constants were fitted to the forces in 48 randomly displaced supercells, with Born charges found by perturbation theory with r²SCAN.", "The strongest bonds set the cubic forces' share, which says little of a loosely held atom.", "The carriers' medians are weighted by the heat that each mode carries, and that of the free path needn't be the product of the other two. These medians follow whichever modes still carry the heat, so more scattering can raise them.", "Branches are counted from the lowest at each wavevector.", "The phonons' mesh has 343 wavevectors, and a listed mode's share of the heat is that of all its equivalent wavevectors together. The modes nearest Γ also stand for the longer waves that the mesh misses, so their shares, and those of the lowest frequencies, depend on the mesh.", "Tunnelling between branches is in the conductivity, and is left out of the shares of the heat and of the medians.", "The grains' walls are taken to scatter every phonon.", "Wavevectors q are in the reciprocal axes of the conventional cell.", "The remaining notes are on the crystal's structure and ground state.", "The gap in r²SCAN is typically 20 to 30% too narrow, by our tests."], "values": {"conductivity_W_per_m_K": null, "isotopically_pure_conductivity_W_per_m_K": null, "conductivity_in_100_nm_grains_W_per_m_K": 5.0, "frequency_below_which_heat_is_carried_in_100_nm_grains_cm-1": {"50%": 88, "90%": 484}, "percent_of_heat_by_the_lowest_three_branches_in_100_nm_grains": 54, "lattice_thermal_diffusivity_mm2_per_s": null, "isochoric_heat_capacity_MJ_per_m3_K": 2.88, "heat_carriers": null, "frequency_below_which_heat_is_carried_cm-1": {"50%": 60, "90%": 254}, "percent_of_heat_by_frequency_cm-1": {"0 to 50": 37, "50 to 100": 42, "100 to 150": 6, "150 to 200": 3, "200 to 250": 2, "250 to 300": 1, "300 to 350": 2, "350 to 400": 1, "400 to 450": 1, "450 to 500": 1, "over 500": 4}, "percent_of_heat_by_branch": {"1": 36, "2": 28, "3": 16, "4": 1, "5": 1, "6": 4, "7 to 69": 14}, "modes_that_carry_the_most_heat": [{"branch": 1, "at": "q = (1/7, 1/7, 0)", "equivalent_wavevectors": 12, "frequency_cm-1": 33, "speed_km_per_s": 3.9, "lifetime_ps": null, "percent_of_heat": null}, {"branch": 2, "at": "q = (1/7, 1/7, 0)", "equivalent_wavevectors": 12, "frequency_cm-1": 40, "speed_km_per_s": 4.6, "lifetime_ps": null, "percent_of_heat": null}, {"branch": 3, "at": "q = (1/7, 1/7, 0)", "equivalent_wavevectors": 12, "frequency_cm-1": 67, "speed_km_per_s": 7.7, "lifetime_ps": null, "percent_of_heat": null}, {"branch": 1, "at": "q = (2/7, 1/7, 1/7)", "equivalent_wavevectors": 24, "frequency_cm-1": 59, "speed_km_per_s": 3.8, "lifetime_ps": null, "percent_of_heat": null}, {"branch": 2, "at": "q = (2/7, 1/7, 1/7)", "equivalent_wavevectors": 24, "frequency_cm-1": 62, "speed_km_per_s": 3.9, "lifetime_ps": null, "percent_of_heat": null}, {"branch": 1, "at": "q = (2/7, 2/7, 0)", "equivalent_wavevectors": 12, "frequency_cm-1": 63, "speed_km_per_s": 3.5, "lifetime_ps": null, "percent_of_heat": null}, {"branch": 2, "at": "q = (2/7, 0, 0)", "equivalent_wavevectors": 6, "frequency_cm-1": 55, "speed_km_per_s": 4.3, "lifetime_ps": null, "percent_of_heat": null}, {"branch": 1, "at": "q = (2/7, 0, 0)", "equivalent_wavevectors": 6, "frequency_cm-1": 55, "speed_km_per_s": 4.3, "lifetime_ps": null, "percent_of_heat": null}], "heat_capacity_weighted_anharmonic_linewidth_percent_of_frequency": 1.5, "cubic_forces_at_classical_thermal_displacements_percent_of_harmonic": 16, "four_phonon_percent_of_heat_carrying_phonons_scattering": null, "tunnelling_percent_of_conductivity": null}, "structure": {"cell": {"a": 8.226}, "sites": [["Zn", "8c", 0.1716, 0.1716, 0.1716], ["P", "12d", 0.25, 0.5, 0], ["N", "24g", 0.141, 0.141, 0.4128], ["Se", "2a", 0, 0, 0]], "relaxed_in": "r²SCAN", "starting_structure": "a calculated one from the Open Quantum Materials Database"}, "ground_state": {"method": "r²SCAN", "program": "dft", "energy_above_hull_meV_per_atom": 0, "magnetic_order": "none"}, "notes_on_the_results": {"notes": ["The isotopes' scattering is by Tamura's formula, with each atom's density of modes from our own sum over 14,492 wavevectors, in place of phono3py's widths. The Boltzmann equation's time includes two further solutions that were made as checks.", "The bulk crystal's conductivity isn't settled, since in the relaxation-time approximation it changes by 23% between a coarser mesh of phonons and this one. That goes for the figures that rest on it too, and the value in grains and the shares of the heat are only rough.", "In a piezoelectric crystal single modes' lifetimes are sensitive to the dynamical quadrupoles, which are left out. So the listed modes have no lifetimes or shares of the heat, and only the speed is given for the carriers.", "The conductivity would be 8% higher without four-phonon scattering, and unchanged in the relaxation-time approximation.", "Our own correction for the longest sound waves, which phono3py's mesh samples poorly, gives 23% of the conductivity.", "Tunnelling isn't calculated again for the mean values without four-phonon scattering, with one isotope of each element and in grains, but is held at 0.50 W/(m K).", "By the fitted force constants, the lowest optical mode at Γ is 119 cm⁻¹, with 60% of its kinetic energy on Zn and 29% on Se; and the lowest mode of the waves that double the cell, at N, is 88 cm⁻¹, with 51% of its kinetic energy on Zn and 36% on Se.", "A separate calculation of its harmonic spectrum, by frozen waves, found no imaginary mode at its own wavevectors."]}, "run_times": {"this_property": ["Drawing of randomly displaced supercells: 2 s on 4 vCPUs (Intel Xeon).", "r²SCAN single point, 44 runs: from 10 s (92 atoms, 4 k-points) to 37 s (115 atoms, 9 k-points) on 16 vCPUs (AMD EPYC), summing to 13 min.", "r²SCAN single point, 8 runs: from 22 s to 31 s (both of those: 69 atoms, 4 k-points) on 4 vCPUs (AMD EPYC), summing to 3.3 min.", "r²SCAN DFPT permittivity and Born charges with their ground state (23 atoms, 32 k-points, further k-points of its own for the field's response): 12 s on 16 vCPUs (AMD EPYC).", "phono3py and FourPhonon, phonon Boltzmann transport with three-phonon scattering and randomly sampled four-phonon processes, after a fit of force constants to given forces (23 atoms, 343 three-phonon q-points): 4.3 min on 16 vCPUs (AMD EPYC).", "Together these used 4.9 vCPU-hours."]}}